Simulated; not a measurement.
{"formula": "MoNi6Pd", "space_group": "P4/mmm", "property": "Bader charges", "method": {"name": "r²SCAN, with Bader's analysis of the density", "program": "our DFT code", "known_error": "In our tests on over 100 crystals, our DFT code's and VASP's mean charges of an element differed by 0.01 e in the median, and by about 0.3 e at most, in perchlorates, where our DFT code's match a calculation with all the electrons."}, "notes": ["Sites are numbered by element in the order of the structure's list, and are given only where an element's atoms differ by 0.05 e or more.", "A Bader charge is not an oxidation state: in a salt it's usually smaller, and in an alloy it also counts how the atoms share the space.", "Our own script averages the atoms' charges, and gives any maximum of the density on a bond between two like atoms of a non-metal or metalloid to those atoms.", "Electrons between the atoms, as in an electride, count as an atom's unless the density has a maximum there.", "The remaining notes are on the crystal's structure and ground state.", "r²SCAN can give a metal moments that are too large, or that the real one lacks, and can choose the wrong order."], "values": {"mean_charges_e": {"Mo": 0.82, "Ni": -0.07, "Pd": -0.41}, "charges_of_unlike_sites_e": {"Ni1": -0.22, "Ni2": 0.14, "Ni3": -0.08}, "mean_basin_volumes_Å3": {"Mo": 12.6, "Ni": 10.9, "Pd": 14.9}}, "structure": {"cell": {"a": 3.596, "c": 7.188}, "sites": [["Mo", "1a", 0, 0, 0], ["Ni", "1c", 0.5, 0.5, 0], ["Ni", "1d", 0.5, 0.5, 0.5], ["Ni", "4i", 0, 0.5, 0.241], ["Pd", "1b", 0, 0, 0.5]], "relaxed_in": "r²SCAN", "starting_structure": "a calculated one from the Alexandria database"}, "ground_state": {"method": "r²SCAN", "program": "our DFT code", "energy_above_hull_meV_per_atom": 52, "magnetic_order": "antiferromagnetic"}, "run_times": {"this_property": ["Our DFT code, r²SCAN single point with Bader charges (16 atoms, 512 k-points, spin-polarised): 51 s on 16 vCPUs (AMD EPYC)."]}}